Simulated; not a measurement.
{"formula": "Mg4P6N12S", "space_group": "I-43m", "property": "elastic stiffness", "method": {"name": "r²SCAN, from the stresses under strains of about 1% with the atoms relaxed, at 0 K", "program": "dft", "known_error": "In our tests of r²SCAN on semiconductors and insulators without moments, the bulk modulus was typically 6% from the measured one (167 crystals), and the shear modulus 4%, mostly too high (57)."}, "notes": ["The constants are the independent ones, in Voigt's notation.", "The first three moduli are a polycrystal's, as Hill's means of Reuss's and Voigt's bounds, and they give the sound speeds and the Debye temperature. The hydrostatic bulk modulus is a single crystal's, in the limit of zero pressure. The minimum conductivity is Cahill's estimate of what vibrations alone would carry in the same solid fully disordered, at high temperature, and isn't the crystal's.", "An elastically stable crystal can still have unstable vibrations.", "The remaining notes are on the crystal's structure and ground state.", "The gap in r²SCAN is typically 20 to 30% too narrow, by our tests."], "values": {"bulk_modulus_GPa": 153, "shear_modulus_GPa": 78.2, "young_modulus_GPa": 201, "poisson_ratio": 0.28, "elastically_stable": true, "elastic_constants_GPa": {"C11": 231, "C12": 114, "C44": 94.9}, "density_g_per_cm3": 2.82, "hydrostatic_bulk_modulus_GPa": 153, "bulk_modulus_bounds_GPa": [153, 153], "shear_modulus_bounds_GPa": [76.1, 80.4], "universal_anisotropy_index": 0.29, "bulk_over_shear_modulus": 1.96, "young_moduli_along_x_y_z_GPa": [156, 156, 156], "linear_compressibilities_along_x_y_z_per_TPa": [2.18, 2.18, 2.18], "longitudinal_sound_speed_km_per_s": 9.55, "transverse_sound_speed_km_per_s": 5.27, "mean_sound_speed_km_per_s": 5.87, "debye_temperature_K": 755, "minimum_lattice_thermal_conductivity_W_per_m_K": 2.1}, "structure": {"cell": {"a": 8.285}, "sites": [["Mg", "8c", 0.1712, 0.1712, 0.1712], ["P", "12d", 0.25, 0.5, 0], ["N", "24g", 0.1427, 0.1427, 0.4173], ["S", "2a", 0, 0, 0]], "relaxed_in": "r²SCAN", "starting_structure": "a measured one from the Crystallography Open Database"}, "ground_state": {"method": "r²SCAN", "program": "dft", "energy_above_hull_meV_per_atom": 0, "magnetic_order": "none"}, "run_times": {"this_property": ["r²SCAN relaxation in a fixed cell for the elastic constants (23 atoms, 4×4×4 k-mesh, 6 steps): 60 s on 16 vCPUs (Intel Xeon).", "r²SCAN relaxation in a fixed cell for the elastic constants, 2 runs (23 atoms, 4×4×4 k-mesh): 19 s (3 steps) and 2.1 min (8 steps) on 4 vCPUs.", "Together these used 26 vCPU-minutes."]}}